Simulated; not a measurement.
{"formula": "ZrNi5Sb", "space_group": "P4/mmm", "property": "Mössbauer parameters", "of": {"nucleus": "121Sb"}, "method": {"name": "r²SCAN", "program": "dft", "known_error": "In our tests its isomer shifts missed 16 measured ones by 0.5 mm/s on average, and its quadrupole couplings missed 83 measured ones of various elements, three of them Sb's, by 10% in the median."}, "notes": ["The parameters are for atoms at rest. Velocities are for the γ ray of 37.13 keV. The coupling is eQVzz, for the ground level's tabulated quadrupole moment Q of −543 mb (Stone, IAEA, INDC(NDS)-0833, 2021).", "The isomer shift is against InSb, from the density at the nucleus by a straight line that is fitted to the measured shifts of 16 sites. In our tests that line put InSb itself at +0.47 mm/s, and not at zero. How well it ranks similar crystals hasn't been tested.", "Spin–orbit coupling is left out, which can move the gradients at and beside Sb. In our tests it moved some heavy elements' by next to nothing, and Bi's in Bi₂Se₃ by over half."], "structure": {"cell": {"a": 3.71, "c": 7.204}, "sites": [["Zr", "1a", 0, 0, 0], ["Ni", "1c", 0.5, 0.5, 0], ["Ni", "4i", 0, 0.5, 0.2572], ["Sb", "1d", 0.5, 0.5, 0.5]], "relaxed_in": "r²SCAN", "starting_structure": "a guess, made by putting other elements into a known structure and scaling its cell"}, "values": {"sites": {"Sb": {"isomer_shift_mm_per_s": 1.63, "quadrupole_coupling_mm_per_s": -0.47, "Vzz_1e21_V_per_m2": 1.07, "asymmetry": 0, "Vzz_axis": "along c"}}}, "ground_state": {"method": "r²SCAN", "program": "dft", "energy_above_hull_meV_per_atom": 145, "magnetic_order": "none"}, "notes_on_the_results": {"notes": ["By Löwdin's projections, Sb's valence shell holds 1.67 s and 3.73 p electrons, of which the p orbital along the axis of Vzz holds 1.22 electrons, and the two across it 1.26 each on average. These counts move charge from anions to cations, so they compare only between sites with like neighbours, and to about 0.03 electron. In our tests an imbalance of under 0.2 electron followed the gradient poorly. In a few test crystals an s electron was worth about −19 mm/s of shift, and a p electron +1."]}, "run_times": {"this_property": ["r²SCAN single point with electric field gradients (7 atoms, 3,872 k-points): 18 s on 16 vCPUs (AMD EPYC).", "r²SCAN single point with electric field gradients (7 atoms, 1,728 k-points): 26 s on 4 vCPUs (AMD EPYC).", "r²SCAN single point (7 atoms, 968 k-points): 24 s on 4 vCPUs (AMD EPYC).", "Together these used 8.1 vCPU-minutes."]}}